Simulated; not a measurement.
{"film": "amorphous In–Zn oxide (In:Zn = 1:5)", "defect": "an added H₂ molecule", "method": "Plane-wave PAW DFT in our DFT code, at the one k-point (¼, ¼, ¼) and at the film's own fixed lattice. r²SCAN found the structures, with the middle of a smooth cutoff at 330 eV in the searches and then at 540 eV. HSE06, DD-PBE0 and HISS are single points at those structures, at 510 eV. DD-PBE0 has 1/ε∞ = 0.253 of exact exchange, by the film's calculated ε∞, and HISS is a double range-separated hybrid. An even number of electrons was relaxed without spin, and then tested for a lower magnetic state in r²SCAN, but in the hybrids only at saddles with a narrow gap. \"HSE06, relaxed\" is no single point, but has each structure converged again in HSE06. At each charge DFT relaxed starting structures about the site, and for a full shell that stayed there a learned potential proposed more. The lowest form at the site was taken, which needn't be the lowest in the cell. Where hops were searched, it then settled, step by step, into any lower minimum that it reaches with its electrons kept, either over less than 0.2 eV or, if that minimum is no hop away, by a way no higher than its lowest hop. Values are for the settled form unless they say otherwise. Only intact H₂ was searched, and a split pair may lie lower. Its turning is treated as a harmonic vibration, which is crude in a wide void. A formation energy has the Fermi level at the conduction edge, counts O from ½O₂ and H from ½H₂ at rest, and has Kumagai and Oba's correction for a charge's images. A level (q/q′) is the Fermi level at which those charges tie. Levels are counted from the same method's conduction edge in the perfect cell, with its atoms at rest, so a negative one is in the gap and a positive one in the band. A hop moves an O or H by over 1.5 Å to another site, or changes what an H is bonded to. It keeps any trapped electrons at every minimum and saddle on its way, and in r²SCAN has a barrier back of at least 0.15 eV. Its barrier is r²SCAN's highest saddle over the start, with no zero-point energy or correction for images. Where it has several, those within 0.1 eV of that one were tested too, and some lower ones, as where its prefactor is large. Its rate adds the waiting time over any of them that lengthens the wait by a quarter or more in some method. An untested one may still be the slowest. A rate is along that one way, and counts no time in any minimum but the start. A hop's end may fall further. A single hop may be undone, so these aren't the activation energies of diffusion. Rates are from harmonic transition-state theory with quantum modes and no thermal expansion, times Skodje and Truhlar's tunnelling factor for a parabolic barrier. A prefactor is one saddle's rate divided by exp(−barrier/kT), so it includes the zero-point energy, which the barrier leaves out. Every method's rate has r²SCAN's prefactor, in which any other mode within 15 cm⁻¹ of zero counts as 15. A site that has no such form, as one that traps nothing, has no value. A hop is a site's lowest of its sort in r²SCAN, even where the defect would sooner ionise. A site has no value where none of that sort was converged, and may have none where its search suggests a lower one, so those that have one needn't be typical. Nor has it one in a method in which the hop is shallow, with a filled level at its start or a counted saddle over the conduction edge or within 0.3 eV of it. Two sites of a cell that give the same values, as where they lead to one form, count once. Each quantity is over the sites that have it in all the methods shown, and a method that lacks over a fifth of its sites isn't shown. Sites are grouped by the metals about the vacant site, the hydroxyl's O or the hydride, and for a level about the O that was taken out.", "film's_making": "The film is modelled by 6 cubic, periodic and stoichiometric cells of 150 atoms, with no surface and no hydrogen of their own. A learned potential cooled each from a melt, at 30 K/ps from 1,900 to 700 K, at no pressure. Most compositions were cooled more slowly, but those like this one then tend to crystallise. 2 more of this film's cells were dropped for beginning to crystallise. r²SCAN relaxed the cells to zero pressure, though a cube keeps a shear stress of about 1 GPa, and aged them: it put a vacancy (neutral, and +2) or a proton at each O, or a hydride beside each metal atom, relaxed, undid that and relaxed again, and kept any form that was over 0.04 eV lower with no O–O or metal–metal bond. A wider search can still find lower ones. A sputtered or ALD film isn't made so, and its structure may differ.", "known_errors": {"levels": "At 34 sites r²SCAN's search was repeated with twice the effort and another seed. Of their 60 forms, 49 kept their energy within 0.05 eV. Seven came out lower, by up to 0.4 eV (about 30% of r²SCAN's gap), and four higher, by up to 0.75. Forms in five compositions were relaxed again in cells eight times as large, in r²SCAN at the lower cutoff and with no new search. Some bare vacancies then gave their electrons to the band, and fell by 0.4 to 1.5 eV (30% of r²SCAN's gap or more), so the small cell can hold forms that a film wouldn't. They were all three neutral ones whose filled level lay within 0.3 eV of the conduction edge, three of 13 from there to 0.7, and seven of nine at +1 within 0.6, but none of 13 deeper forms. With electrons kept at the defect, 39 levels moved by 0.05 eV (root mean square; 4% of that gap), and 81 formation energies by 0.06, but 20 others, in which more than five atoms move over 0.5 Å, by 0.18 (15%). At the same structures, 16 r²SCAN levels differed in VASP by 0.04 eV, and 40 formation energies by 0.07 (root mean squares; 3 and 5% of the gap). From each method's conduction edge, 29 levels lay on average 0.57 eV higher in r²SCAN than in the RPA with G₀W₀'s edge, and 0.40 higher in HSE06 (19 and 14% of G₀W₀'s gap). DD-PBE0's and HISS's differed from the RPA's by 2 and 5% of it (root mean squares), though their gaps are 17% wider.", "hops": "At 34 sites r²SCAN's search was repeated with twice the effort and another seed. Of their 50 lowest barriers, 37 stayed within 0.05 eV. The rest moved by a median of 24%, and three several-fold, mostly as the defect began in another form. At the full cutoff and with opposite finite differences, 12 hops' r²SCAN prefactors moved by 0.08 of a decade (root mean square; 20%), but the harmonic approximation itself wasn't tested. Converged again in cells eight times as large, in r²SCAN at the lower cutoff, 61 barriers moved by 0.10 eV (root mean square; 12% of their mean), and most where the defect rearranges the film widely. Nine more had saddles whose filled level lay over r²SCAN's conduction edge or within 0.3 eV of it, and at least four of those ionised. Even with their electrons kept at the defect, the nine fell by 25% on average (17% in HSE06 at those structures), and two by over 75%. At the same structures, 31 r²SCAN barriers differed in VASP by 0.05 eV (root mean square; 6%). Against the RPA at the same structures, 36 barriers of defects with H were on average 12% lower in r²SCAN, and 7 to 8% in HSE06 and DD-PBE0, while HISS's scattered by 12%. For 24 of bare vacancies, the root mean square difference was 5% in HSE06 and DD-PBE0, 10% in r²SCAN and 14% in HISS."}, "lab_check": {"levels": "We found no measured energy of H₂ in such a film, so that is unchecked. In crystalline ZnO, r²SCAN's harmonic H–H stretch was 1.4% under the one that measured lines imply.", "hops": "We found no measured barrier or rate that is known to be this defect's, so these values are unchecked. Models of films' anneals and transistors' drift that were built on like calculations have missed their tests against measurements."}, "density_g/cm³": 5.92, "sites": "6 in 6 cells, each chosen beside its cell's widest void", "mean_gap_eV": {"r²SCAN": 0.92, "HSE06": 2.04, "DD-PBE0": 2.76, "HISS": 2.93, "HSE06, relaxed": 2.07}, "the formation energy at charge 0, where H₂ stays whole, in eV": {"sites": 4, "mean": {"r²SCAN": 0.42, "HSE06": 0.54, "DD-PBE0": 0.52, "HISS": 0.45, "HSE06, relaxed": 0.54}, "standard_deviation": {"r²SCAN": 0.07, "HSE06": 0.05, "DD-PBE0": 0.05, "HISS": 0.06, "HSE06, relaxed": 0.05}, "least": {"r²SCAN": 0.34, "HSE06": 0.47, "DD-PBE0": 0.46, "HISS": 0.4, "HSE06, relaxed": 0.47}, "most": {"r²SCAN": 0.48, "HSE06": 0.59, "DD-PBE0": 0.58, "HISS": 0.52, "HSE06, relaxed": 0.6}}, "the barrier of the lowest hop found at charge 0 (from H₂ to one H on metal and a hydroxyl), in eV": {"sites": 4, "mean": {"r²SCAN": 0.48, "HSE06": 0.46, "DD-PBE0": 0.47, "HISS": 0.48, "HSE06, relaxed": 0.47}, "standard_deviation": {"r²SCAN": 0.17, "HSE06": 0.22, "DD-PBE0": 0.22, "HSE06, relaxed": 0.22}, "least": {"r²SCAN": 0.23, "HSE06": 0.15, "DD-PBE0": 0.15, "HISS": -0.01, "HSE06, relaxed": 0.16}, "most": {"r²SCAN": 0.62, "HSE06": 0.65, "DD-PBE0": 0.66, "HISS": 0.77, "HSE06, relaxed": 0.65}}, "log10 of the rate per second of the lowest hop found at charge 0 (from H₂ to one H on metal and a hydroxyl), at 100 °C": {"sites": 4, "mean": {"r²SCAN": 6.0, "HSE06": 6.3, "DD-PBE0": 6.3, "HISS": 5.8, "HSE06, relaxed": 6.3}, "standard_deviation": {"r²SCAN": 1.8, "HSE06": 2.2, "DD-PBE0": 2.3, "HISS": 3.4, "HSE06, relaxed": 2.2}}, "log10 of the rate per second of the lowest hop found at charge 0 (from H₂ to one H on metal and a hydroxyl), at 250 °C": {"sites": 4, "mean": {"r²SCAN": 7.7, "HSE06": 7.9, "DD-PBE0": 7.9, "HISS": 7.5, "HSE06, relaxed": 7.9}, "standard_deviation": {"r²SCAN": 1.3, "HSE06": 1.6, "DD-PBE0": 1.6, "HISS": 2.4, "HSE06, relaxed": 1.6}}, "log10 of the rate per second of the lowest hop found at charge 0 (from H₂ to one H on metal and a hydroxyl), at 400 °C": {"sites": 4, "mean": {"r²SCAN": 8.6, "HSE06": 8.8, "DD-PBE0": 8.7, "HISS": 8.5, "HSE06, relaxed": 8.8}, "standard_deviation": {"r²SCAN": 1.0, "HSE06": 1.2, "DD-PBE0": 1.3, "HISS": 1.9, "HSE06, relaxed": 1.2}}, "the barrier of the lowest hop found at charge 0 (H₂ moves to another place), in eV": {"sites": 4, "mean": {"r²SCAN": 0.71, "HSE06": 0.68, "DD-PBE0": 0.69, "HISS": 0.7, "HSE06, relaxed": 0.69}, "standard_deviation": {"r²SCAN": 0.14, "HSE06": 0.15, "DD-PBE0": 0.15, "HISS": 0.15, "HSE06, relaxed": 0.15}, "least": {"r²SCAN": 0.57, "HSE06": 0.53, "DD-PBE0": 0.53, "HISS": 0.53, "HSE06, relaxed": 0.54}, "most": {"r²SCAN": 0.87, "HSE06": 0.85, "DD-PBE0": 0.86, "HISS": 0.86, "HSE06, relaxed": 0.86}}, "log10 of the rate per second of the lowest hop found at charge 0 (H₂ moves to another place), at 100 °C": {"sites": 4, "mean": {"r²SCAN": 2.4, "HSE06": 2.7, "DD-PBE0": 2.6, "HISS": 2.5, "HSE06, relaxed": 2.6}, "standard_deviation": {"r²SCAN": 1.7, "HSE06": 1.9, "DD-PBE0": 1.9, "HISS": 1.9, "HSE06, relaxed": 1.9}}, "log10 of the rate per second of the lowest hop found at charge 0 (H₂ moves to another place), at 250 °C": {"sites": 4, "mean": {"r²SCAN": 5.2, "HSE06": 5.4, "DD-PBE0": 5.4, "HISS": 5.3, "HSE06, relaxed": 5.4}, "standard_deviation": {"r²SCAN": 1.2, "HSE06": 1.3, "DD-PBE0": 1.3, "HISS": 1.3, "HSE06, relaxed": 1.3}}, "log10 of the rate per second of the lowest hop found at charge 0 (H₂ moves to another place), at 400 °C": {"sites": 4, "mean": {"r²SCAN": 6.7, "HSE06": 6.9, "DD-PBE0": 6.9, "HISS": 6.8, "HSE06, relaxed": 6.9}, "standard_deviation": {"r²SCAN": 0.9, "HSE06": 1.0, "DD-PBE0": 1.0, "HISS": 1.0, "HSE06, relaxed": 1.0}}}